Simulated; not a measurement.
{"material": "Fm-3m Ag(111) on I-43m Pd₁₆S₇(110)", "family": "joints between two conductors", "design": {"substrate": "Pd16S7", "film": "Ag", "fit": 1}, "method": "One abrupt interface between two stoichiometric slabs in vacuum, at 0 K, with the film strained to the substrate. Indices are on the axes of each space group's standard setting. Each crystal was relaxed beforehand in r²SCAN+rVV10 in VASP. The learned potential PET-MAD ranked its faces and endings, and with D3 chose the arrangement, and but for magnetic metals and some other magnets set the film's thinning and inner displacements and each slab's far face, which DFT holds as they are. r²SCAN+rVV10 in our DFT code (PAW, 480 eV, dipole correction) relaxed up to 6 Å on each side of the interface, and the same atoms of each slab alone, for up to three pairs of endings. The values are those of the pair with the highest work of separation less the cost of its two cuts, which is the potential's less what the bare slabs gain in DFT. That pair's bare substrate is then looked up in a table, made once beforehand, of the slabs that this library's calculations relaxed for the same cut of that face. The lowest in the same cell and on the same k-mesh is taken, unless one on another mesh, or in a smaller cell that tiles this one, is clearly lower. Any with more paired anions is passed over. The table's slab is run as it stands, in this cell and on this k-mesh, and here it's 0.06 J/m² lower than the search's own. So the work of separation, the substrate's bare levels and the contact potential are that slab's. The bare film is the search's own, and may not be its lowest.", "check_against_measurements": {"summary": "The works were compared with published values for 30 pairs. The 6 pairs of solid elements, whose values rest on estimated surface energies, were 0.27 J/m² off (root mean square), but the 24 of a metal on a carbide, nitride or boride, mostly measured as liquid drops and then raised by 28% (the median by which the solid metals' calculated surface energies exceed their liquids' measured surface tensions), were 1.3 J/m² too high on average, and their differences hardly beat predicting none (1.15 against 1.26 J/m²). The work functions of 41 faces, nearly all of elements, were 0.31 eV off, and 0.11 eV too low on average. Works between other compounds, and the distance, are unchecked. About a fifth of the library was added after this comparison: most of its magnets, ordered alloys and semimetals, every crystal of over 24 atoms, and those with Pr, Nd or a noble gas.", "properties": {"work of separation": {"bar": "missed, with an error in a change of 1.18 J/m², against a bar of 0.45 and 1.44 for predicting no change", "least_change_taken_as_resolved": "1.45 J/m²"}, "contact potential": {"bar": "missed, with an error in a change of 0.41 eV, against a bar of 0.30 and 0.82 for predicting no change", "least_change_taken_as_resolved": "0.45 eV"}}}, "warnings": ["Nothing tests how far the two crystals would react in time, or whether this interface could be grown. Other faces, endings or oxygen contents can give very different values."], "caution": "Some of these results are doubtful; see the notes after them.", "substrate": {"formula": "Pd16S7", "space_group": "I-43m", "lattice_lengths_A": [8.956, 8.956, 8.956], "face": "(110)", "cells_in_the_ending": 1, "outer_planes_before_relaxing": "Pd₃, PdS at 0.6 Å, Pd₂ at 1.1 Å, S₂ at 1.7 Å", "on_the_relaxed_bare_face": "each element's outermost atom lies at a depth of 0.0 Å for S and 0.8 Å for Pd", "bare_work_function_eV": 5.03}, "film": {"formula": "Ag", "space_group": "Fm-3m", "lattice_lengths_A": [4.083, 4.083, 4.083], "face": "(111)", "cells_in_the_ending": 1, "outer_planes_before_relaxing": "Ag, Ag at 2.4 Å", "note": "The lattice lengths are the unstrained crystal's, and the bare levels the strained film's.", "bare_work_function_eV": 4.37}, "fit": "15 cells of Ag(111) on 2 of Pd₁₆S₇(110), with [1-32] along [1-1-1], in 113.4 Å² and 167 atoms; the film is strained by +3.4% and +1.3% in the plane and −1.6% along its normal", "values": {"work_of_separation_J_per_m2": 2.2, "shortest_distance_across_A": 2.59, "contact_potential_eV": -0.66}, "standard_errors": {}, "definitions": {"work_of_separation_J_per_m2": "The energy to part the interface into two relaxed slabs, with the film still strained.", "shortest_distance_across_A": "The shortest distance between an atom of the substrate and one of the film.", "contact_potential_eV": "The film's work function less the substrate's, on the bare faces that join."}, "search": ["the learned potential PET-MAD, with D3's dispersion, relaxed 32 placings of 2 pairs of endings, and has a work of separation of 2.33 J/m² for this one, against its own bare slabs", "Pd₁₆S₇ ends, before relaxing and in one cell of its face, in Pd₃, PdS at 0.6 Å, Pd₂ at 1.1 Å, S₂ at 1.7 Å"], "other_endings": ["with Pd₁₆S₇ ending in Pd₄S₃, Pd₃ at 1.5 Å, PdS at 2.1 Å, Pd₂ at 2.6 Å, the search's own cells rank 0.24 J/m² behind in the same DFT, and that pair was taken no further"], "bonding": "shortest distance across 2.59 Å (Ag–Pd, the film's atom first); contacts within 1.17 times their covalent radii and 0.7 Å of both atoms' shortest: Ag–Pd 30.0 per nm² at 2.59–3.32 Å, Ag–S 2.6 per nm² at 2.60–2.83 Å", "structure": {"cell_A": [[7.756, 0.0, 0.0], [2.585, 14.626, 0.0], [0.0, 0.0, 35.84]], "symbols": "Pd Pd Pd Pd S S S Pd Pd Pd S Pd Pd Pd S S Pd Pd Pd S Pd Pd Pd Pd Pd Pd Pd S S S Pd Pd Pd S Pd Pd Pd S S Pd Pd Pd S Pd Pd Pd Pd Pd Pd Pd S S S Pd Pd Pd S Pd Pd Pd S S Pd Pd Pd S Pd Pd Pd Pd Pd Pd Pd S S S Pd Pd Pd S Pd Pd Pd S S Pd Pd Pd S Pd Pd Pd Ag Ag Ag Ag Ag Ag Ag Ag Ag Ag Ag Ag Ag Ag Ag Ag Ag Ag Ag Ag Ag Ag Ag Ag Ag Ag Ag Ag Ag Ag Ag Ag Ag Ag Ag Ag Ag Ag Ag Ag Ag Ag Ag Ag Ag Ag Ag Ag Ag Ag Ag Ag Ag Ag Ag Ag Ag Ag Ag Ag Ag Ag Ag Ag Ag Ag Ag Ag Ag Ag Ag Ag Ag Ag Ag", "substrate_atoms": 92, "positions_from_the_learned_potential_A": [[6.0, 0.08, 7.13], [5.83, 5.69, 7.13], [1.34, 5.61, 6.97], [4.84, 3.13, 6.97], [2.66, 3.76, 6.76], [4.93, 14.61, 6.82], [6.96, 2.21, 6.82], [0.66, 0.94, 8.3], [7.36, 3.87, 8.38], [3.78, 0.91, 8.38], [4.37, 6.18, 8.85], [2.2, 3.11, 8.91], [2.19, 5.79, 9.53], [4.73, 3.99, 9.53], [5.13, 1.8, 10.0], [7.75, 5.43, 10.0], [2.16, 0.3, 10.54], [7.32, 2.13, 10.54], [4.74, 6.71, 11.05], [1.77, 2.51, 11.15], [6.43, 4.56, 11.62], [4.74, 0.27, 11.62], [3.19, 4.5, 11.72], [0.77, 3.68, 13.19], [3.22, 1.97, 13.14], [6.47, 1.86, 13.2], [7.33, 6.71, 13.19], [0.04, 0.02, 13.19], [4.99, 3.63, 13.18], [1.77, 5.96, 13.2], [3.24, 4.52, 14.73], [4.8, 0.26, 14.79], [6.4, 4.53, 14.78], [1.78, 2.77, 15.15], [4.75, 6.68, 15.32], [7.44, 2.14, 15.86], [2.22, 0.59, 15.45], [7.74, 5.63, 16.25], [5.31, 1.76, 16.42], [4.57, 3.81, 17.04], [2.13, 5.61, 17.02], [1.83, 2.86, 17.52], [4.32, 6.07, 17.52], [3.74, 0.91, 17.73], [7.11, 4.16, 17.76], [3.71, 14.62, 17.81], [3.42, 7.4, 7.13], [3.25, 13.0, 7.13], [6.51, 12.92, 6.97], [2.25, 10.44, 6.97], [7.83, 11.08, 6.76], [7.52, 7.3, 6.82], [4.37, 9.52, 6.82], [5.83, 8.26, 8.3], [4.77, 11.18, 8.38], [8.95, 8.22, 8.38], [9.54, 13.49, 8.85], [7.37, 10.43, 8.91], [7.36, 13.1, 9.53], [2.14, 11.31, 9.53], [2.54, 9.12, 10.0], [5.16, 12.75, 10.0], [7.33, 7.62, 10.54], [4.74, 9.45, 10.54], [9.92, 14.02, 11.05], [6.94, 9.82, 11.15], [3.85, 11.88, 11.62], [2.16, 7.59, 11.62], [8.36, 11.82, 11.72], [5.94, 10.99, 13.17], [8.39, 9.25, 13.2], [3.82, 9.16, 13.11], [4.79, 13.97, 13.1], [5.15, 7.33, 13.19], [2.42, 11.0, 13.22], [6.98, 13.24, 13.19], [8.36, 11.87, 14.84], [2.19, 7.57, 14.84], [3.8, 11.98, 14.84], [7.12, 9.95, 15.09], [9.9, 14.03, 15.31], [4.92, 9.6, 15.49], [7.27, 7.77, 15.78], [5.0, 13.12, 16.43], [2.82, 9.11, 16.39], [2.13, 11.16, 17.06], [7.18, 13.04, 17.09], [7.28, 10.09, 17.4], [9.43, 13.37, 17.5], [9.11, 8.05, 17.77], [4.79, 11.26, 17.69], [4.56, 8.47, 17.86], [6.2, 3.75, 29.08], [7.87, 3.42, 26.76], [6.77, 2.12, 24.45], [6.19, 3.76, 22.08], [7.99, 3.21, 20.0], [5.68, 0.82, 29.08], [7.35, 0.49, 26.76], [8.84, 13.82, 24.45], [5.65, 0.86, 22.13], [7.26, 0.51, 19.9], [3.44, 2.77, 29.08], [5.11, 2.44, 26.76], [4.02, 1.15, 24.45], [3.46, 2.78, 22.11], [5.16, 2.48, 19.66], [7.75, 12.52, 29.08], [9.42, 12.19, 26.76], [8.33, 10.9, 24.45], [7.79, 12.5, 22.13], [9.49, 12.22, 19.83], [5.51, 14.47, 29.08], [7.18, 14.14, 26.76], [6.09, 12.85, 24.45], [5.54, 14.43, 22.18], [7.18, 14.1, 19.87], [0.69, 1.8, 29.08], [2.35, 1.47, 26.76], [1.26, 0.17, 24.45], [0.7, 1.73, 22.24], [2.32, 1.38, 19.96], [7.24, 9.6, 29.08], [8.9, 9.27, 26.76], [7.81, 7.97, 24.45], [7.22, 9.59, 22.16], [8.94, 9.51, 19.92], [4.99, 11.55, 29.08], [6.66, 11.22, 26.76], [5.57, 9.92, 24.45], [5.03, 11.52, 22.17], [6.67, 11.26, 19.8], [2.75, 13.5, 29.08], [4.42, 13.17, 26.76], [3.33, 11.87, 24.45], [2.77, 13.49, 22.15], [4.48, 13.06, 19.89], [6.72, 6.67, 29.08], [8.38, 6.34, 26.76], [7.29, 5.05, 24.45], [6.73, 6.63, 22.07], [8.35, 6.08, 19.63], [4.48, 8.62, 29.08], [6.14, 8.29, 26.76], [5.05, 7.0, 24.45], [4.51, 8.51, 22.11], [6.49, 8.27, 19.69], [2.24, 10.57, 29.08], [3.9, 10.24, 26.76], [2.81, 8.95, 24.45], [2.27, 10.59, 22.2], [3.92, 10.14, 19.96], [3.96, 5.7, 29.08], [5.63, 5.37, 26.76], [4.53, 4.07, 24.45], [3.95, 5.66, 22.1], [5.59, 5.39, 19.76], [1.72, 7.65, 29.08], [3.39, 7.32, 26.76], [2.29, 6.02, 24.45], [1.66, 7.65, 22.12], [3.19, 7.25, 19.88], [1.2, 4.72, 29.08], [2.87, 4.39, 26.76], [1.78, 3.1, 24.45], [1.24, 4.73, 22.13], [2.88, 4.28, 19.7]], "relaxed_positions_A": [[6.0, 0.08, 7.13], [5.83, 5.69, 7.13], [1.34, 5.61, 6.97], [4.84, 3.13, 6.97], [2.66, 3.76, 6.76], [4.93, 14.61, 6.82], [6.96, 2.21, 6.82], [0.66, 0.94, 8.3], [7.36, 3.87, 8.38], [3.78, 0.91, 8.38], [4.37, 6.18, 8.85], [2.2, 3.11, 8.91], [2.19, 5.79, 9.53], [4.73, 3.99, 9.53], [5.13, 1.8, 10.0], [7.75, 5.43, 10.0], [2.16, 0.3, 10.54], [7.32, 2.13, 10.54], [4.74, 6.71, 11.05], [1.77, 2.51, 11.15], [6.43, 4.56, 11.62], [4.74, 0.27, 11.62], [3.19, 4.5, 11.72], [0.79, 3.68, 13.2], [3.21, 1.99, 13.17], [6.45, 1.86, 13.19], [7.33, 6.69, 13.18], [0.03, 0.02, 13.17], [4.99, 3.65, 13.19], [1.77, 5.98, 13.21], [3.22, 4.53, 14.69], [4.79, 0.26, 14.79], [6.4, 4.55, 14.79], [1.78, 2.73, 15.15], [4.73, 6.68, 15.32], [7.43, 2.15, 15.87], [2.19, 0.55, 15.46], [7.78, 5.62, 16.24], [5.29, 1.8, 16.39], [4.56, 3.85, 17.04], [2.15, 5.59, 17.0], [1.83, 2.85, 17.54], [4.34, 6.11, 17.55], [3.75, 0.9, 17.72], [7.08, 4.17, 17.76], [3.75, 14.59, 17.85], [3.42, 7.4, 7.13], [3.25, 13.0, 7.13], [6.51, 12.92, 6.97], [2.25, 10.44, 6.97], [7.83, 11.08, 6.76], [7.52, 7.3, 6.82], [4.37, 9.52, 6.82], [5.83, 8.26, 8.3], [4.77, 11.18, 8.38], [8.95, 8.22, 8.38], [9.54, 13.49, 8.85], [7.37, 10.43, 8.91], [7.36, 13.1, 9.53], [2.14, 11.31, 9.53], [2.54, 9.12, 10.0], [5.16, 12.75, 10.0], [7.33, 7.62, 10.54], [4.74, 9.45, 10.54], [9.92, 14.02, 11.05], [6.94, 9.82, 11.15], [3.85, 11.88, 11.62], [2.16, 7.59, 11.62], [8.36, 11.82, 11.72], [5.97, 10.98, 13.2], [8.38, 9.27, 13.22], [3.8, 9.15, 13.13], [4.78, 13.97, 13.1], [5.14, 7.31, 13.19], [2.43, 11.0, 13.22], [6.98, 13.25, 13.2], [8.37, 11.85, 14.79], [2.17, 7.57, 14.85], [3.78, 11.98, 14.82], [7.06, 9.93, 15.09], [9.89, 14.05, 15.3], [4.87, 9.59, 15.52], [7.25, 7.74, 15.77], [5.02, 13.09, 16.41], [2.76, 9.12, 16.43], [2.09, 11.19, 17.05], [7.2, 13.04, 17.05], [7.26, 10.08, 17.42], [9.43, 13.41, 17.49], [9.07, 7.99, 17.79], [4.75, 11.27, 17.72], [4.55, 8.51, 17.91], [6.21, 3.75, 29.07], [7.87, 3.42, 26.75], [6.78, 2.12, 24.44], [6.21, 3.74, 22.08], [8.01, 3.2, 19.98], [5.69, 0.82, 29.07], [7.36, 0.49, 26.75], [8.85, 13.82, 24.44], [5.66, 0.85, 22.11], [7.27, 0.51, 19.88], [3.45, 2.77, 29.07], [5.12, 2.44, 26.75], [4.02, 1.15, 24.44], [3.48, 2.78, 22.1], [5.18, 2.49, 19.62], [7.76, 12.52, 29.07], [9.43, 12.19, 26.75], [8.33, 10.9, 24.44], [7.8, 12.5, 22.12], [9.52, 12.21, 19.8], [5.52, 14.47, 29.07], [7.18, 14.14, 26.75], [6.09, 12.85, 24.44], [5.56, 14.43, 22.17], [7.2, 14.07, 19.84], [0.69, 1.8, 29.07], [2.36, 1.47, 26.75], [1.27, 0.17, 24.44], [0.71, 1.73, 22.22], [2.35, 1.39, 19.96], [7.24, 9.6, 29.07], [8.91, 9.27, 26.75], [7.82, 7.97, 24.44], [7.23, 9.58, 22.14], [8.96, 9.52, 19.9], [5.0, 11.55, 29.07], [6.67, 11.22, 26.75], [5.58, 9.92, 24.44], [5.05, 11.51, 22.18], [6.69, 11.24, 19.8], [2.76, 13.5, 29.07], [4.43, 13.17, 26.75], [3.33, 11.87, 24.44], [2.77, 13.49, 22.14], [4.51, 13.05, 19.92], [6.73, 6.67, 29.07], [8.39, 6.34, 26.75], [7.3, 5.05, 24.44], [6.75, 6.64, 22.07], [8.37, 6.05, 19.64], [4.48, 8.62, 29.07], [6.15, 8.29, 26.75], [5.06, 7.0, 24.44], [4.53, 8.51, 22.12], [6.53, 8.26, 19.67], [2.24, 10.57, 29.07], [3.91, 10.24, 26.75], [2.82, 8.95, 24.44], [2.27, 10.6, 22.2], [3.93, 10.14, 20.0], [3.97, 5.7, 29.07], [5.63, 5.37, 26.75], [4.54, 4.07, 24.44], [3.96, 5.66, 22.1], [5.6, 5.39, 19.79], [1.73, 7.65, 29.07], [3.39, 7.32, 26.75], [2.3, 6.02, 24.44], [1.67, 7.65, 22.11], [3.19, 7.24, 19.88], [1.21, 4.72, 29.07], [2.88, 4.39, 26.75], [1.78, 3.1, 24.44], [1.26, 4.72, 22.12], [2.9, 4.28, 19.68]], "largest_force_eV_per_A": 0.021}, "notes_on_the_results": {"warnings": ["The joined cell has rearranged, moving an atom of Pd in Pd₁₆S₇ by 1.3 Å, and another search could end elsewhere.", "Alone, the slab of Pd₁₆S₇ has rearranged, moving an atom of Pd by 2.8 Å. Its bare levels are that slab's, and the work is measured against it.", "The method joins the film to the table's slab again only where under 0.5 J/m² of work is left, so this joined cell is the search's own, and may not be the lowest. A lower one would have a higher work, and could have another line-up and dipole.", "The comparison with measurements had each search's own bare slabs and joined cell, so it doesn't test a work that is found this way."]}, "run_times": ["structure search with the learned potential PET-MAD and D3 (167 atoms): 308 s on 16 vCPUs (AMD EPYC).", "r²SCAN+rVV10 relaxation of a slab in our DFT code, 5 runs (75 to 167 atoms): 38 to 545 s each on 16 vCPUs (AMD EPYC).", "r²SCAN+rVV10 single point of a slab in our DFT code, 5 runs (75 to 167 atoms): 85 to 362 s each on 16 vCPUs (AMD EPYC, Intel Xeon).", "r²SCAN+rVV10 single point of the table's slab in our DFT code (92 atoms): 133 s on 16 vCPUs (Intel Xeon)."]}